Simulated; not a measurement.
{"formula": "CaBi2ZrO6", "space_group": "R3", "property": "large polarons", "method": {"name": "r²SCAN, by Fröhlich's model and Feynman's solution of it, from the band masses, the Born charges and the vibrations at Γ", "program": "dft", "known_error": "In our tests on six simple semiconductors and halides, the electrons' coupling lay within 20% of the value that follows from measurements in five (listed by Devreese, arXiv:cond-mat/0004497) and was half of it in CuCl (whose measured phonon we took from memory), and holes, edges of d or f bands and compounds of Pb, Bi or Po weren't tested."}, "notes": ["Spin–orbit coupling is left out. Where an edge is made of the levels of Bi, other than s levels, it can change that carrier's mass severalfold, and the other values change with the mass.", "Masses are in electron masses, at the polar phonons' energy from each band edge, and α is the Fröhlich coupling. The model leaves out short-range forces, which can trap a carrier whatever its α.", "Here k is in the reciprocal vectors of the cell that is given.", "The remaining notes are on the crystal's structure and ground state.", "With spin–orbit coupling a gap in r²SCAN is usually too narrow, so it needn't be nearer the real one than the gap without."], "caution": "Some of these results are doubtful; see the notes after them.", "structure": {"cell": {"a": 5.932, "c": 14.879}, "sites": [["Ca", "3a", 0, 0, 0], ["Bi", "3a", 0, 0, 0.2172], ["Bi", "3a", 0, 0, 0.714], ["Zr", "3a", 0, 0, 0.5042], ["O", "9b", 0.0148, 0.4199, 0.7804], ["O", "9b", 0.0271, 0.7503, 0.6087]], "relaxed_in": "r²SCAN", "starting_structure": "a calculated one from the Alexandria database"}, "values": {"electron_frohlich_coupling": 2.55, "electron_polaron_binding_meV": 151, "electron_polaron_mass_m_e": 1.6, "hole_frohlich_coupling": null, "hole_polaron_binding_meV": null, "hole_polaron_mass_m_e": null, "mean_longitudinal_polar_phonon_meV": 57}, "ground_state": {"method": "r²SCAN", "program": "dft", "energy_above_hull_meV_per_atom": 46, "magnetic_order": "none"}, "notes_on_the_results": {"notes": ["ε∞ is 5.07 and ε₀ is 31.5, and 1/ε∞ − 1/ε₀, as a mean over directions, is 0.165. The longitudinal polar modes that screen most lie between 22 and 76 meV. One mean stands for them only roughly.", "Electrons, at the zone-boundary point k = (0, 0.5, 1): the conductivity mass is 0.89, and α uses ⟨√m⟩² = 0.95. Summed over the polar modes, α is 2.55, and with a mean phonon of 57 meV the length √(ħ/2mω) is 8.4 Å. The polaron is bound by 151 meV, and its mass is 1.6.", "Holes, at a point near k = (0.29, 0, 1.43): the conductivity mass is 5.2, and α uses ⟨√m⟩² = 8.1. Summed over the polar modes, α is 7.45, and with a mean phonon of 57 meV the length √(ħ/2mω) is 2.9 Å. The polaron is bound by 505 meV, and its mass is 340. With the band's anisotropy, the coupling is taken to add to the polaron's mass as α = 9.10 would in a round band. By direction and band, the masses run from about 3.4 to 16 or more, so one mass stands for them only roughly. The polaron's binding and mass are unsure, since so strongly coupled a carrier may well trap itself and hop, which a large polaron's model doesn't describe. None of these numbers for the holes counts as a value, since in r²SCAN another valley at the zone-boundary point k = (0, 0, 1.5), or a flat stretch of the band, lies within 0.05 eV of their edge, and the model leaves that out.", "The remaining notes are on the crystal's structure and ground state.", "Without spin–orbit coupling, a wide gap in r²SCAN of an oxide of Bi is typically within about 10% of the measured edge of absorption."]}, "run_times": {"this_property": ["r²SCAN DFPT Γ-point phonons, permittivity and Born charges with their ground state (10 atoms, 4×4×4 k-mesh, further k-points of its own for the field's response): 24 s on 16 vCPUs (Intel Xeon).", "r²SCAN single point with band energies, 2 runs (10 atoms, 4×4×4 k-mesh): 8 s (bands at 393 k-points) and 21 s (bands at 189 k-points) on 16 vCPUs.", "r²SCAN single point with band energies, 4 runs (10 atoms, 4×4×4 k-mesh): from 9 s (bands at 1 k-point) to 9 s (bands at 3 k-points) on 4 vCPUs (Intel Xeon), summing to 36 s.", "Together these used 17 vCPU-minutes."]}}